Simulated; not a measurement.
{"kind": "the pinning of a ferroelectric domain wall by a point defect", "material": "AlN", "phase": "wurtzite (P6₃mc), whose non-polar parent has flat hexagonal layers. That phase is assumed, and needn't be the stable one, nor switch in practice", "condition": "on its own relaxed lattice", "wall": "180° wall on (21-30), an IDB* with a kink every 2½ cells, whose step moves those kinks", "defect": "Si in place of Al, with a charge of +1", "site": "at (0.333, 0.667, 0) of the non-polar parent's cell", "method": "Plane-wave PAW DFT at 0 K, with no applied field and no zero-point energy, in our DFT code, whose builds are named with the runs below. The main method is r²SCAN+rVV10, on whose forces the structures were relaxed. The periodic cell has 324 sites and two walls, and is 27 Å long. Its vectors are held at the clean cell's, midway through a step. The defect repeats every 8.2 Å along the wall, one to 123 Å², and every energy is for that area. A uniform background balances its charge, with no correction. Its images make a charged sheet, whose field can attract a wall that is more polarisable than a domain. One wall was put at 8 places, 1.0 Å apart. At each, the defect began on its own site, wherever the switching had carried that, and its diffusion wasn't searched. Deep in a domain the defect lies 8.5 Å or more from either wall. Each time DFT relaxed it, the learned potential PET-MAD then relaxed 11 shaken copies, and DFT tried the lowest other forms that it found, and those from the wall's other places, if any. A wall's stated distance leaves out any slide or lean of under a fifth of a step. At its lowest place, the host's moves and any empty site count from a clean cell whose wall lies only about there, which can shift them by 0.1 Å or more. A climbing elastic band joins each place to the next. It began on the clean wall's path, and on another too where PET-MAD found a lower one from other orders of the moving rows. The values in r²SCAN, PBEsol, LDA and HSE06 are single points on the main method's structures, stretched to each one's own lattice, which tend to agree better than separate relaxations would. Our DFT code's energies are on a shifted 2×2×1 k-mesh, at a cutoff of 540 eV (510 in HSE06). Its search for lower electronic states was on for each of those points, which were closed shells, without spin.", "numerical_checks": "For 55 cases in AlN, GaN and ZnO, a cell of 1.5 or 2 times the area, with longer columns, changed 54 bindings by 0.012 eV on average (7% of their mean size, and 0.15 eV at most, though some under 0.04 eV rose by half or more), and one by 0.22 eV, or 46% (GaN's N vacancy with a charge of +3, which took another form in the wider cell). But the barrier through the defect, less the clean wall's, fell in 46 of the 47 that have one, on average by about 100% of its mean size, and in nine enough to change its sign. For three defects in PbTiO₃, at 2.25 times the area, those two changes were 27% and 87%. For six at HfO₂'s Pbca wall, at twice the area, they were 7% and 104%, and for a charged vacancy the second changed sign. At another of HfO₂'s (010) walls three bindings fell by 8 to 38%, most for a charged vacancy that had held the wall partway through a step. So barriers, and such bindings, hold only for the cell that is named. Other walls of fluorites, and the niobates, hadn't been compared so. In 16 cases VASP's bindings on the same structures differed by 4% on average. Three times as many shaken copies changed none of 15 defects in AlN, HfO₂ and PbTiO₃ by over 1 meV, but shakes can miss a lower form altogether. Only fluorites can have had such starts, and the method says if they did. ", "series": ["The 180° wall on (21-30), an IDB* with a kink every 2½ cells, whose step moves those kinks, in AlN, on its own relaxed lattice, with a defect at (0.333, 0.667, 0) of the non-polar parent's cell, in a supercell of 324 sites, changing the defect", "The 180° wall on (21-30), an IDB* with a kink every 2½ cells, whose step moves those kinks, in AlN, with Si in place of Al, with a charge of +1, at (0.333, 0.667, 0) of the non-polar parent's cell, changing the cell's width"], "lab_check": "No measured barrier or binding energy was found, nor any directly measured wall energy, so those are unchecked. The main method met five of six marks on walls' structure and gap, which were set beforehand. At GaN's (10-10) wall one domain's Ga layers lie 7.5 pm along c from the other's N layers, against a measured 8 ± 1 (7% less), and the wall expands by 4.7 pm, against 0 ± 4, which is the miss (1.7% of the planes' spacing; Labat et al., doi:10.1021/acsnano.5b03857). That plane is lower than (11-20), as is seen. The gap there is unchanged within 0.4%, where luminescence suggests a fall of 0.55% (arXiv:1607.04036). That met its mark only barely, so small changes of a gap shouldn't be trusted. In GaN with 31% Sc, the steps between facing columns are 2% larger for the metals, and 15% smaller for N, than those imaged in a film that its authors modelled at that share (arXiv:2312.08645).", "frame": "The wall lies in the xy plane, with the domain A above it and B below, and a step moves it upwards, so that B grows. From the non-polar parent, A's cations are shifted against its anions towards +x, and B's towards −x, and at a 90° wall both towards +z as well. A row is a line of atoms along x.", "meanings": "The binding energy is how far the lowest of the wall's places lies below the defect deep in the domain that it prefers. It's about zero or negative for a defect that repels the wall. The highest climb is the largest rise from any place to a later one as the wall passes, where steps beyond those calculated are taken to have the clean barrier.", "binding_energy_eV": {"r²SCAN+rVV10": 0.097, "r²SCAN": 0.097, "PBEsol": 0.095, "LDA": 0.096, "HSE06": 0.099}, "energy_deep_in_B_less_that_deep_in_A_eV": {"r²SCAN+rVV10": 0.0, "r²SCAN": 0.0, "PBEsol": 0.0, "LDA": 0.0, "HSE06": 0.0}, "clean_wall's_barrier_eV": {"r²SCAN+rVV10": 1.518, "r²SCAN": 1.519, "PBEsol": 1.397, "LDA": 1.448, "HSE06": 1.497}, "barrier_of_the_step_through_the_defect_upwards_and_downwards_eV": {"r²SCAN+rVV10": [1.706, 1.705], "r²SCAN": [1.707, 1.707], "PBEsol": [1.563, 1.562], "LDA": [1.605, 1.604], "HSE06": [1.686, 1.685]}, "highest_climb_to_pass_the_defect_upwards_and_downwards_eV": {"r²SCAN+rVV10": [1.706, 1.771], "r²SCAN": [1.707, 1.768], "PBEsol": [1.566, 1.63], "LDA": [1.613, 1.677], "HSE06": [1.686, 1.75]}, "agreement": "The methods agree on the sign of the defect's binding energy to the wall, and span 4% of the largest value. The methods agree on the sign of the barrier of the step through the defect, as the mean of its two directions, less the clean wall's, and span 17% of the largest value. The methods agree on the sign of the highest climb to pass the defect, in the harder direction, less the clean wall's barrier, and span 9% of the largest value.", "as_the_wall_passes": {"states": ["defect deep in A", "wall 3.4 Å below the defect", "top of band 1", "wall 2.4 Å below the defect", "top of band 2", "wall 1.4 Å below the defect", "top of band 3", "wall 0.3 Å below the defect", "top of band 4", "wall 0.7 Å above the defect", "top of band 5", "wall 1.7 Å above the defect", "top of band 6", "wall 2.7 Å above the defect", "top of band 7", "wall 3.7 Å above the defect", "defect deep in B"], "energies_eV": {"r²SCAN+rVV10": [0.0, 0.026, 1.465, -0.03, 1.365, 0.027, 1.44, -0.033, 1.673, -0.032, 1.305, -0.097, 1.371, -0.049, 1.439, 0.008, 0.0], "r²SCAN": [0.0, 0.027, 1.464, -0.029, 1.363, 0.023, 1.434, -0.036, 1.672, -0.035, 1.304, -0.097, 1.372, -0.049, 1.439, 0.009, 0.0], "PBEsol": [0.0, 0.023, 1.349, -0.031, 1.254, 0.028, 1.333, -0.028, 1.535, -0.027, 1.196, -0.095, 1.259, -0.048, 1.321, 0.007, 0.0], "LDA": [0.0, 0.023, 1.396, -0.032, 1.3, 0.034, 1.385, -0.023, 1.581, -0.023, 1.242, -0.096, 1.307, -0.048, 1.371, 0.008, 0.0], "HSE06": [0.0, 0.025, 1.443, -0.03, 1.343, 0.025, 1.417, -0.035, 1.651, -0.034, 1.281, -0.099, 1.349, -0.049, 1.417, 0.008, 0.0]}}, "in_r²SCAN+rVV10": {"clean_wall_energy_mJ_per_m2": 292, "single_domain": {"lattice_Å": {"a": 3.104, "c": 4.973}, "change_of_polarisation_as_the_wall_passes_by_Berry_phases_µC_per_cm2": 269.7}, "deep_in_A": {"Si in place of Al": {"distances_to_the_nearest_counter_ions_Å": [1.77, 1.77, 1.78, 1.78, 3.1], "Bader_charge": 3.15}, "furthest_move_of_a_host_atom": "N, by 0.12 Å"}, "deep_in_B": {"Si in place of Al": {"distances_to_the_nearest_counter_ions_Å": [1.77, 1.77, 1.78, 1.78, 3.1], "Bader_charge": 3.15}, "furthest_move_of_a_host_atom": "N, by 0.12 Å"}, "at_the_lowest_of_the_wall's_places": {"Si in place of Al": {"distances_to_the_nearest_counter_ions_Å": [1.76, 1.76, 1.77, 1.78, 3.11], "Bader_charge": 3.16}, "furthest_move_of_a_host_atom": "N, by 0.11 Å"}}, "from_the_last_filled_level_to_the_first_empty_one_on_the_k-mesh_deep_in_A_deep_in_B_and_at_the_lowest_place_eV": {"about": "The charged sheet bends the bands across this cell, which can narrow these by 1 eV or more, and in a squat cell its images can widen them. So they're neither the crystal's gap nor a lone defect's level.", "r²SCAN+rVV10": [5.18, 5.18, 5.11], "HSE06": [5.94, 5.94, 5.86], "with_the_walls_and_no_defect": {"r²SCAN+rVV10": 5.4, "HSE06": 6.16}}, "structure_in_r²SCAN+rVV10": {"about": "The atoms within 3.9 Å of the defect at the lowest of the wall's places, in Å from it.", "atoms": ["Si 0.000 0.000 0.000", "N 0.563 1.640 0.290", "N 0.566 -1.106 1.246", "N -1.773 -0.002 -0.003", "N 0.567 -0.562 -1.590", "Al -2.457 1.758 0.303", "Al -2.459 -1.195 1.337", "Al 0.018 -2.909 0.975", "Al -2.476 -0.600 -1.715", "Al 2.515 -0.590 -1.687", "Al 2.538 1.731 0.302", "Al 2.533 -1.179 1.320", "Al 0.005 2.916 -1.031", "Al 0.003 0.598 -3.048", "N 3.106 -0.006 -0.005", "Al 0.003 -2.367 -2.024", "Al 0.681 2.347 2.093", "Al 0.677 -0.562 3.109", "N -1.883 -2.913 0.984", "N 0.097 1.177 3.412", "N -1.884 0.583 -3.040", "N -1.875 2.930 -1.021", "N -1.882 -2.351 -2.029", "N 0.601 2.344 -2.709", "N 0.605 -3.548 -0.675"]}, "run_times": ["r²SCAN+rVV10 relaxation of the unit cell in our DFT code, with starts or steps proposed by the learned potential PET-MAD, and its Berry phases (4 atoms): 26 s on 8 vCPUs (AMD EPYC).", "r²SCAN+rVV10 relaxations and elastic bands of a clean wall in our DFT code, with starts or steps proposed by the learned potential PET-MAD (108 atoms): 710 s on 8 vCPUs (AMD EPYC).", "r²SCAN+rVV10 single points in our DFT code, with a search for lower electronic states (108 atoms): 142 s on 8 vCPUs (AMD EPYC).", "r²SCAN+rVV10 relaxations and elastic bands of the clean wall in the defect's cell, in our DFT code, with starts or steps proposed by the learned potential PET-MAD (324 atoms): 7,435 s on 16 vCPUs (AMD EPYC).", "r²SCAN+rVV10 relaxations of the defect with the wall at one place, in our DFT code, with starts or steps proposed by the learned potential PET-MAD, 10 runs (324 atoms): 233 to 333 s each on 16 vCPUs (AMD EPYC, Intel Xeon).", "r²SCAN+rVV10 relaxations in our DFT code, where the defect's forms at the wall's places differed, from each other's: 8 s on 16 vCPUs (AMD EPYC).", "r²SCAN+rVV10 elastic bands of one step of the wall, in our DFT code, with starts or steps proposed by the learned potential PET-MAD, 7 runs (324 atoms): 1,756 to 3,887 s each on 16 vCPUs (AMD EPYC).", "r²SCAN+rVV10 single points in our DFT code, with a search for lower electronic states, 2 runs (324 atoms): 766 to 1,594 s each on 16 vCPUs (AMD EPYC).", "r²SCAN relaxation of the unit cell in our DFT code, with starts or steps proposed by the learned potential PET-MAD, and its Berry phases (4 atoms): 22 s on 8 vCPUs (AMD EPYC).", "r²SCAN single points in our DFT code, with a search for lower electronic states, 2 runs (324 atoms): 575 to 1,461 s each on 16 vCPUs (AMD EPYC, Intel Xeon).", "PBEsol relaxation of the unit cell in our DFT code, with starts or steps proposed by the learned potential PET-MAD, and its Berry phases (4 atoms): 20 s on 8 vCPUs (AMD EPYC).", "PBEsol single points in our DFT code, with a search for lower electronic states, 2 runs (324 atoms): 520 to 1,107 s each on 16 vCPUs (AMD EPYC).", "LDA relaxation of the unit cell in our DFT code, with starts or steps proposed by the learned potential PET-MAD, and its Berry phases (4 atoms): 17 s on 8 vCPUs (AMD EPYC).", "LDA single points in our DFT code, with a search for lower electronic states, 2 runs (324 atoms): 422 to 782 s each on 16 vCPUs (AMD EPYC).", "HSE06 relaxation of the unit cell in our DFT code, with starts or steps proposed by the learned potential PET-MAD (4 atoms): 19 s on 8 vCPUs (AMD EPYC).", "HSE06 single points in our DFT code, with a search for lower electronic states, 2 runs (324 atoms): 206 to 351 s each on one H200."]}